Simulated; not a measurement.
{"formula": "FrFeI3", "space_group": "C2/c", "property": "effective masses", "method": {"name": "r²SCAN+U+rVV10 without spin–orbit coupling or phonons, as the bare bands' conductivity masses, averaged over each edge's carriers at 300 K", "program": "The DFT code and BoltzTraP2 26.3.1", "known_error": "We have no test on magnets or on bands as narrow as its electrons', whose masses depend strongly on the functional and the U, and whose real carriers often hop as small polarons."}, "notes": ["A carrier's mass is the harmonic mean over directions.", "The distance to the next band is the least at one k-point, among the states within 0.1 eV of the edge.", "Spin–orbit coupling on its heavy atoms can change the masses markedly.", "The moments are held in their order, which a real crystal may have lost at 300 K. Another order, even of nearly the same energy, can halve or double a heavy mass.", "These masses can depend strongly on the U, and with the same U two codes differed by a quarter in one of our tests. Real carriers in such a crystal may hop as small polarons, which are left out.", "The remaining notes are on the crystal's structure and ground state.", "Nearly all the compounds of Fr from which the hull is built are copies of like elements' compounds, so a missing competing phase is likelier than usual.", "In our tests on five chlorides and bromides, the gap in r²SCAN with a U was up to 1.5 eV too narrow.", "With spin–orbit coupling a gap in r²SCAN+U+rVV10 is usually too narrow, so it needn't be nearer the real one than the gap without.", "r²SCAN+U+rVV10 can choose the wrong magnetic order, or give one to a crystal that really has none.", "With a U, an order of the d orbitals can distort a crystal far more than it really does."], "caution": "The crystal's structure or ground state is in some doubt; see the notes after the results.", "structure": {"cell": {"a": 8.128, "b": 14.177, "c": 6.817, "beta": 90.3}, "sites": [["Fr", "4e", 0, 0.3318, 0.25], ["Fe", "4a", 0, 0, 0], ["I", "4e", 0, 0.8366, 0.25], ["I", "8f", 0.2444, 0.0804, 0.2426]], "relaxed_in": "r²SCAN+U+rVV10 (U = 2.5 eV on Fe)", "starting_structure": "a guess, made by putting other elements into another crystal's structure, with its cell estimated from like compounds, by learned potentials and a fit to DFT's volumes"}, "values": {"electron_mass_mₑ": 4.8, "electron_masses_by_direction_mₑ": {"along a": 2.6, "along c": 6.3, "along b": 13}, "electron_density_of_states_mass_mₑ": 5.3, "effective_density_of_conduction_states_at_300_K_per_cm3": 3.1e+20, "distance_to_the_next_conduction_band_of_its_spin_eV": 0.0, "hole_mass_mₑ": 1.9, "hole_masses_by_direction_mₑ": {"along b": 1.2, "at 8° from the normal to the bc plane": 2.1, "at 8° from c": 3.9}, "hole_density_of_states_mass_mₑ": 3.7, "effective_density_of_valence_states_at_300_K_per_cm3": 1.8e+20, "distance_to_the_next_valence_band_of_its_spin_eV": 0.0}, "ground_state": {"method": "r²SCAN+U+rVV10", "program": "dft", "energy_above_hull_meV_per_atom": 0, "magnetic_order": "antiferromagnetic"}, "notes_on_the_results": {"notes": ["The magnetic cell is twice as large as the crystal's primitive cell. That folds the bands, so the next band can be the same one, brought from another wavevector.", "The remaining notes are on the crystal's structure and ground state.", "The crystal's relaxation began in space group P6_3/mmc with 10 atoms in the primitive cell, and didn't keep that symmetry.", "The ground state's band edges weren't searched for again with spin–orbit coupling, so its gap with that may be too wide."]}, "run_times": {"this_property": ["r²SCAN+U+rVV10 single point with band energies, 6 runs (20 atoms, 80 k-points, spin-polarised): from 3.8 min (bands at 196 k-points) to 16 min (bands at 320 k-points) on 16 vCPUs, summing to 52 min.", "BoltzTraP2, band interpolation and Boltzmann transport (20 atoms, 34 bands, 708 irreducible k-points): 24 s on 4 vCPUs (AMD EPYC).", "Together these used 14 vCPU-hours."]}}